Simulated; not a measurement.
{"formula": "Y4CAs", "space_group": "C2/c", "property": "electric field gradients and quadrupole couplings", "method": {"name": "r²SCAN+rVV10", "program": "dft", "known_error": "In our tests on 74 crystals, none a known magnet or with a U, 83 quadrupole couplings lay typically 10% from the measured ones, but small ones can be far off, and in four salts with nearly degenerate d orbitals Fe's Mössbauer splittings were mostly 1.6 to 3 times too large."}, "notes": ["The gradients are for atoms at rest. Vzz is the tensor's principal value of largest size. A coupling is the size of eQVzz/h, for the isotope's tabulated quadrupole moment Q (Stone, IAEA, INDC(NDS)-0833, 2021). A site's number counts its element's sites in the structure's order.", "The gradients are those of the magnetic state, whose order, uneven filling of the orbitals or slight distortion can give a site a gradient or an asymmetry that the structure's symmetry forbids. Where it makes a site's atoms differ, the largest is given. An NQR line leaves out the hyperfine field of that order, which would split it.", "The remaining notes are on the crystal's structure and ground state.", "r²SCAN+rVV10 can give a metal moments that are too large, or that the real one lacks, and can choose the wrong order."], "caution": "Some of these results are doubtful; see the notes after them.", "structure": {"cell": {"a": 7.809, "b": 14.735, "c": 6.495, "beta": 124.67}, "sites": [["Y", "8f", 0.1976, 0.1887, 0.2235], ["Y", "8f", 0.2219, 0.0554, 0.7155], ["C", "4e", 0, 0.0633, 0.25], ["As", "4e", 0, 0.5797, 0.25]], "relaxed_in": "r²SCAN+rVV10", "starting_structure": "a calculated one from the Alexandria database"}, "values": {"sites": {"Y1": {"Vzz_1e21_V_per_m2": 6.99, "asymmetry": 0.39}, "Y2": {"Vzz_1e21_V_per_m2": -8.32, "asymmetry": 0.49}, "C": {"Vzz_1e21_V_per_m2": -0.28, "asymmetry": 0.5}, "As": {"Vzz_1e21_V_per_m2": -4.99, "asymmetry": 0.37, "Vzz_axis": "at 35° to its shortest bond (to Y)", "isotope": "75As", "quadrupole_coupling_size_MHz": 37.5, "highest_NQR_line_MHz": 19.2}}}, "ground_state": {"method": "r²SCAN+rVV10", "program": "dft", "energy_above_hull_meV_per_atom": 94, "magnetic_order": "ferromagnetic", "kind_of_order_is_decided_in_this_method": false}, "notes_on_the_results": {"notes": ["By Löwdin's projections, As's p orbital along the axis of Vzz holds 1.36 electrons, and the two across it 1.34 each on average. These counts move charge from anions to cations, so they compare only between sites with like neighbours, and to about 0.03 electron. In our tests an imbalance of under 0.2 electron followed the gradient poorly.", "At Y1, Y2 and C, a coarser mesh of k-points may change the gradient by up to a quarter, or by 0.04 × 10²¹ V/m² where it is small.", "The remaining notes are on the crystal's structure and ground state.", "The magnetic order is undecided, since a rougher run with opposed spins, which are slight within the atomic spheres, ended near or below parallel spins and wasn't followed up."]}, "run_times": {"this_property": ["r²SCAN+rVV10 single point with electric field gradients, 2 runs (12 atoms, spin-polarised): 51 s (320 k-points) and 97 s (576 k-points) on 16 vCPUs (AMD EPYC).", "r²SCAN+rVV10 single point (12 atoms, 320 k-points, spin-polarised): 88 s on 16 vCPUs (AMD EPYC).", "Together these used 63 vCPU-minutes."]}}